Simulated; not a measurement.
{"formula": "Zr3Au2Zn9", "space_group": "Immm", "property": "Bader charges", "method": {"name": "r²SCAN, with Bader's analysis of the density", "program": "our DFT code", "known_error": "In our tests on over 100 crystals, our DFT code's and VASP's mean charges of an element differed by 0.01 e in the median, and by about 0.3 e at most, in perchlorates, where our DFT code's match a calculation with all the electrons."}, "notes": ["Sites are numbered by element in the order of the structure's list, and are given only where an element's atoms differ by 0.05 e or more.", "A Bader charge is not an oxidation state: in a salt it's usually smaller, and in an alloy it also counts how the atoms share the space.", "Our own script averages the atoms' charges, and gives any maximum of the density on a bond between two like atoms of a non-metal or metalloid to those atoms.", "Electrons between the atoms, as in an electride, count as an atom's unless the density has a maximum there.", "The values leave out spin–orbit coupling."], "structure": {"cell": {"a": 4.195, "b": 8.882, "c": 12.256}, "sites": [["Zr", "2a", 0, 0, 0], ["Zr", "4i", 0, 0, 0.2901], ["Au", "4h", 0, 0.1751, 0.5], ["Zn", "2d", 0.5, 0, 0.5], ["Zn", "8l", 0, 0.2788, 0.143], ["Zn", "8l", 0, 0.3667, 0.3427]], "relaxed_in": "r²SCAN", "starting_structure": "a calculated one from the Alexandria database"}, "values": {"mean_charges_e": {"Zr": 1.52, "Au": -1.1, "Zn": -0.26}, "charges_of_unlike_sites_e": {"Zr1": 1.48, "Zr2": 1.54, "Zn1": 0.27, "Zn2": -0.26, "Zn3": -0.4}, "mean_basin_volumes_Å3": {"Zr": 15.8, "Au": 21.8, "Zn": 15.3}}, "ground_state": {"method": "r²SCAN", "program": "our DFT code", "energy_above_hull_meV_per_atom": 25, "magnetic_order": "none"}, "run_times": {"this_property": ["Our DFT code, r²SCAN single point with Bader charges (14 atoms, 400 k-points): 19 s on 16 vCPUs (AMD EPYC)."]}}